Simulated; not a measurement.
{"formula": "Mn5Si3O12", "space_group": "Ia-3d", "property": "the elastic constants, and the bulk, shear and Young's moduli", "method": {"name": "small strains, starting from the crystal as relaxed in rev-vdW-DF2", "program": "VASP 6.6.1", "run_in": "rev-vdW-DF2", "as_run": ["VASP strained the relaxed crystal, in rev-vdW-DF2."], "in_general": "The cell is strained slightly along each independent direction, its atoms are relaxed, and the elastic constants are read from the stresses, in the ground state's own method and magnetic order. The moduli are Hill's means for a dense polycrystal at 0 K. They say how a perfect crystal gives at first, and nothing of when it yields or breaks. Our DFT code, VASP or ABINIT gives the forces and stresses, and our own scripts fit the constants to them. Outside our DFT code they also relax the atoms, and they correct VASP's stress for its cutoff.", "caveats": ["The ground state's runs didn't search the filling of the open d or f shell, so a state of lower energy, perhaps with a gap, may have been missed."]}, "notes": ["VASP strained the relaxed crystal, in rev-vdW-DF2."], "values": {"bulk_modulus_in_GPa": null, "shear_modulus_in_GPa": null, "Young's_modulus_in_GPa": null}, "structure": {"cell": {"a": 11.825}, "sites": [["Mn", "16a", 0, 0, 0], ["Mn", "24c", 0.125, 0, 0.25], ["Si", "24d", 0.375, 0, 0.25], ["O", "96h", 0.0351, 0.0533, 0.6567]], "relaxed_in": "rev-vdW-DF2", "starting_structure": "a measured one from the Crystallography Open Database"}, "notes_on_the_results": {"notes": ["Stiffness: no result. A strained cell's calculation didn't finish."]}, "run_times": {"this_calculation": ["The learned potential PET-OMat, finite-difference Hessian to precondition DFT's relaxation, 8 runs (80 atoms): 16 s to 2.0 min each on 4 vCPUs, summing to 9.1 min.", "VASP, rev-vdW-DF2 relaxation, 2 runs (80 atoms, 3×3×3 k-mesh, spin-polarised): 85 min (4 steps) and 90 min (3 steps) on 32 vCPUs.", "VASP, rev-vdW-DF2 single point, 10 runs (80 atoms, spin-polarised): from 17 min (3×3×3 k-mesh, light settings) to 43 min (4×4×4 k-mesh) on 32 vCPUs, summing to 4.6 h.", "VASP, rev-vdW-DF2 relaxation, unconverged (80 atoms, 3×3×3 k-mesh, spin-polarised, 26 steps): 14 h on 32 vCPUs (Intel Xeon).", "VASP, rev-vdW-DF2 relaxation in a fixed cell for the elastic constants, unfinished (80 atoms, 5×5×5 k-mesh, spin-polarised): 5.0 h on 32 vCPUs (Intel Xeon).", "Together these used 843 vCPU-hours."]}}